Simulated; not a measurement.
{"formula": "Rb3Sb2OCl10", "space_group": "I4/mmm", "property": "plasma frequency and Fermi velocity", "method": {"name": "r²SCAN+rVV10", "program": "The DFT code and BoltzTraP2 26.3.1", "known_error": "In our tests on 28 metals, its plasma frequencies missed the measured ones by 13% in the median and were mostly too high, most of all in the magnets Fe and FeSn, at 1.7 and 2.6 times the measured."}, "notes": ["BoltzTraP2 interpolated the bands from 60 irreducible k-points. The sums over the Fermi surface are at 300 K, without spin–orbit coupling. The plasma frequency is Drude's, unscreened. All electrons are taken to have one mean free path λ, which isn't calculated. Correlations that make electrons heavier are left out."], "caution": "The crystal's structure or ground state is in some doubt; see the notes after the results.", "structure": {"cell": {"a": 7.147, "c": 17.942}, "sites": [["Rb", "2a", 0, 0, 0], ["Rb", "4d", 0, 0.5, 0.25], ["Sb", "4e", 0, 0, 0.3926], ["O", "2b", 0, 0, 0.5], ["Cl", "4e", 0, 0, 0.2532], ["Cl", "16m", 0.2436, 0.2436, 0.3837]], "relaxed_in": "r²SCAN+rVV10", "starting_structure": "a calculated one, made by putting other elements into a structure from the Materials Project or the Crystallography Open Database and relaxing it with the learned potential PET-OMat"}, "values": {"plasma_frequency_eV": 1.25, "rms_fermi_velocity_1e5_m_per_s": 2.52, "resistivity_times_mean_free_path_1e-16_ohm_m2": 84.3, "lowest_plasma_frequency_eV": 1.21, "highest_plasma_frequency_eV": 1.33, "resistivity_times_mean_free_path_along_best_axis_1e-16_ohm_m2": 80.0, "resistivity_times_mean_free_path_along_worst_axis_1e-16_ohm_m2": 86.6}, "ground_state": {"method": "r²SCAN+rVV10", "program": "dft", "energy_above_hull_meV_per_atom": 26, "magnetic_order": "none"}, "notes_on_the_results": {"notes": ["The plasma frequency is 1.21 eV in the ab plane and 1.33 along c, with a root mean square of 1.25. On their own k-mesh, these sums have 0.27 states per eV and atom at the Fermi level.", "The resistivity times λ is 86.6 × 10⁻¹⁶ Ω m² in the ab plane and 80.0 along c, with a harmonic mean of 84.3.", "The remaining notes are on the crystal's structure and ground state.", "The ground state's Fermi level lies about 0.8 eV above a gap of about 1.2 eV, with 1 electron between them for every 16 atoms.", "By the formula's charges, its Sb has a partly filled s shell, so in the real crystal those ions may split into two valences and open a gap. In our tests BaBiO₃, SrBiO₃ and BiO₂ were metals with one Bi site, but had gaps in lower forms with two."]}, "run_times": {"this_property": ["r²SCAN+rVV10 single point with band energies, 3 runs (16 atoms, 147 k-points): from 6 s (bands at 27 k-points) to 28 s (bands at 320 k-points) on 16 vCPUs (AMD EPYC), summing to 41 s.", "BoltzTraP2, band interpolation and Boltzmann transport, 2 runs (16 atoms, 2 bands): 2 s (27 irreducible k-points) and 2 s (60 irreducible k-points) on 4 vCPUs (AMD EPYC).", "Together these used 11 vCPU-minutes."]}}